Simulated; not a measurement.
{"series": "Ions by the loss of CO from CoCl(CO)ₙ, in the gas", "what_changes": "the number of CO ligands, n", "about": "These values are gathered from the members' own records, and the series may have further members that aren't given here. A pair of members is compared in the methods that have both. The methods disagree on it if two put it in opposite orders, each by more than any stated margin, and it's otherwise too close to tell if one is within that margin. Signs are counted likewise. A percentage is null where the mean size is within the margin. Agreement between methods doesn't show that they're right.", "quantities": [{"quantity": "the threshold at 0 K of dissociative ionisation, in eV", "methods_and_checks": ["A threshold is the least energy that an electron has to bring for the parts at rest, with no barrier or resonance calculated, and a negative one means that the step gives out energy. Single points in PySCF, in a triple-zeta basis with diffuse functions (quadruple zeta for CCSD(T)), on ωB97X-D3(BJ) structures, with a shared spin–orbit shift and, unless the value is vertical, zero-point energy. A member may never have been made. Each ion has the lowest form that any start reached. Other isomers weren't searched for, and may lie lower. The check that follows covers only the members that are marked as within it. On 16 measured thresholds of dissociative ionisation (of halomethanes, three hydrides and three carbonyls), ωB97M-V is off by a mean of 0.25 eV (2.1%), which passes the limit of 3% that was set beforehand, as do its trends."], "members": [{"member": "e⁻ + CoCl(CO) → CoCl⁺ + CO + 2 e⁻", "ωB97M-V": 10.31, "PBE0-D3(BJ)": 10.54, "r²SCAN-D4": 11.03, "B2GP-PLYP-D3(BJ)": 10.92, "CCSD(T)": 10.57}, {"member": "e⁻ + CoCl(CO)2 → CoCl(CO)⁺ + CO + 2 e⁻", "note": "CCSD(T) is unsure, since its triples move it by 0.74 eV for this value.", "ωB97M-V": 9.59, "PBE0-D3(BJ)": 9.85, "r²SCAN-D4": 10.46, "B2GP-PLYP-D3(BJ)": 10.16, "CCSD(T)": 9.85}, {"member": "e⁻ + CoCl(CO)3 → CoCl(CO)2⁺ + CO + 2 e⁻", "note": "The methods disagree on the spin of CoCl(CO)3: the singlet is lower in B2GP-PLYP-D3(BJ), by up to 0.07 eV. The relaxed CoCl(CO)3 is taken as the triplet in every method. ωB97M-V is 0.45 eV from CCSD(T) for this value, so the main value is unsure. Its own record has more doubts.", "ωB97M-V": 9.27, "PBE0-D3(BJ)": 9.61, "r²SCAN-D4": 10.3, "B2GP-PLYP-D3(BJ)": 10.07, "CCSD(T)": 9.71}], "agreement": {"margin": 0.05, "all methods": {"on_each_member's_sign": {"agree": 3, "disagree": 0}, "on_each_pair's_order": {"agree": 3, "disagree": 0}}, "PBE0-D3(BJ) against ωB97M-V": {"on_each_member's_sign": {"agree": 3, "disagree": 0}, "on_each_pair's_order": {"agree": 3, "disagree": 0}, "mean_difference": 0.277, "mean_absolute_difference_as_percent_of_the_mean_size": 2.8, "mean_absolute_difference_in_changes_between_members_as_percent_of_their_mean_size": 10.6}, "r²SCAN-D4 against ωB97M-V": {"on_each_member's_sign": {"agree": 3, "disagree": 0}, "on_each_pair's_order": {"agree": 3, "disagree": 0}, "mean_difference": 0.873, "mean_absolute_difference_as_percent_of_the_mean_size": 9.0, "mean_absolute_difference_in_changes_between_members_as_percent_of_their_mean_size": 29.8}, "B2GP-PLYP-D3(BJ) against ωB97M-V": {"on_each_member's_sign": {"agree": 3, "disagree": 0}, "on_each_pair's_order": {"agree": 3, "disagree": 0}, "mean_difference": 0.66, "mean_absolute_difference_as_percent_of_the_mean_size": 6.8, "mean_absolute_difference_in_changes_between_members_as_percent_of_their_mean_size": 22.1}, "CCSD(T) against ωB97M-V": {"on_each_member's_sign": {"agree": 3, "disagree": 0}, "on_each_pair's_order": {"agree": 3, "disagree": 0}, "mean_difference": 0.32, "mean_absolute_difference_as_percent_of_the_mean_size": 3.3, "mean_absolute_difference_in_changes_between_members_as_percent_of_their_mean_size": 17.3}}}, {"quantity": "the threshold at 0 K of dissociative attachment, with the electron on what remains, in eV", "methods_and_checks": ["A threshold is the least energy that an electron has to bring for the parts at rest, with no barrier or resonance calculated, and a negative one means that the step gives out energy. Single points in PySCF, in a triple-zeta basis with diffuse functions (quadruple zeta for CCSD(T)), on ωB97X-D3(BJ) structures, with a shared spin–orbit shift and, unless the value is vertical, zero-point energy. A member may never have been made. Each ion has the lowest form that any start reached. Other isomers weren't searched for, and may lie lower. Thresholds of attachment aren't checked against measurements."], "members": [{"member": "e⁻ + CoCl(CO) → CoCl⁻ + CO", "ωB97M-V": 0.21, "PBE0-D3(BJ)": 0.49, "r²SCAN-D4": 0.76, "B2GP-PLYP-D3(BJ)": 0.96, "CCSD(T)": 0.44}, {"member": "e⁻ + CoCl(CO)2 → CoCl(CO)⁻ + CO", "note": "In ωB97M-V, CoCl(CO)⁻ is a mixture of spins (⟨S²⟩ is 0.95, against 0.75 for a pure doublet), and no energy is corrected for that.", "ωB97M-V": -0.8, "PBE0-D3(BJ)": -0.66, "r²SCAN-D4": -0.73, "B2GP-PLYP-D3(BJ)": -0.32, "CCSD(T)": -1.03}, {"member": "e⁻ + CoCl(CO)3 → CoCl(CO)2⁻ + CO", "note": "The methods disagree on the spin of CoCl(CO)3: the singlet is lower in B2GP-PLYP-D3(BJ), by up to 0.07 eV. The relaxed CoCl(CO)3 is taken as the triplet in every method. In ωB97M-V, CoCl(CO)2⁻ is a mixture of spins (⟨S²⟩ is 1.03, against 0.75 for a pure doublet), and no energy is corrected for that.", "ωB97M-V": -0.73, "PBE0-D3(BJ)": -0.78, "r²SCAN-D4": -0.99, "B2GP-PLYP-D3(BJ)": -0.37, "CCSD(T)": -1.0}], "agreement": {"margin": 0.05, "all methods": {"on_each_member's_sign": {"agree": 3, "disagree": 0}, "on_each_pair's_order": {"agree": 2, "disagree": 1}}, "PBE0-D3(BJ) against ωB97M-V": {"on_each_member's_sign": {"agree": 3, "disagree": 0}, "on_each_pair's_order": {"agree": 2, "disagree": 1}, "mean_difference": 0.123, "mean_absolute_difference_as_percent_of_the_mean_size": 27.0, "mean_absolute_difference_in_changes_between_members_as_percent_of_their_mean_size": 32.7}, "r²SCAN-D4 against ωB97M-V": {"on_each_member's_sign": {"agree": 3, "disagree": 0}, "on_each_pair's_order": {"agree": 2, "disagree": 1}, "mean_difference": 0.12, "mean_absolute_difference_as_percent_of_the_mean_size": 50.6, "mean_absolute_difference_in_changes_between_members_as_percent_of_their_mean_size": 80.2}, "B2GP-PLYP-D3(BJ) against ωB97M-V": {"on_each_member's_sign": {"agree": 3, "disagree": 0}, "on_each_pair's_order": {"agree": 2, "disagree": 0, "too_close_to_tell": 1}, "mean_difference": 0.53, "mean_absolute_difference_as_percent_of_the_mean_size": 91.4, "mean_absolute_difference_in_changes_between_members_as_percent_of_their_mean_size": 38.6}, "CCSD(T) against ωB97M-V": {"on_each_member's_sign": {"agree": 3, "disagree": 0}, "on_each_pair's_order": {"agree": 2, "disagree": 0, "too_close_to_tell": 1}, "mean_difference": -0.09, "mean_absolute_difference_as_percent_of_the_mean_size": 42.0, "mean_absolute_difference_in_changes_between_members_as_percent_of_their_mean_size": 49.5}}}]}